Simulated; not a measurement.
{"formula": "AuSn3Sb2", "space_group": "Immm", "property": "optical response and colour of a metal", "method": {"name": "r²SCAN+rVV10", "program": "dft", "known_error": "In our tests on 21 metals, its reflectance near 633 nm missed the measured one by 4 percentage points in the median, but by 19 to 28 in copper, TiN and AuAl₂, and in an earlier test by 38 in VN."}, "notes": ["The spectrum is that of independent particles, without local fields or spin–orbit coupling. The free electrons' damping isn't calculated, but taken as 0.1 eV. The transitions between bands are smeared by 0.1 eV, and their lifetimes, which would smooth peaks and dips, are left out.", "A reflectance is a flat surface's at normal incidence, and the colour is that of its mirror reflection in daylight. They and ε are means over polarisations. The film is free-standing and has that mean ε, and the sunlight is AM1.5G. The sphere is far smaller than the wavelength, and a value for a range is a mean over photon energy.", "The lowest plasmon is taken as the first energy at which ε₁ rises through zero with an ε₂ under 2, or under 5 if that zero is sharp. The strongest peak of energy loss can lie far higher. Over 8 eV ε₁ often grazes zero, so the plasmon can be many eV wide, and another zero could have counted. Its energy hasn't been tested against measurement."], "structure": {"cell": {"a": 3.305, "b": 5.239, "c": 17.789}, "sites": [["Au", "2a", 0, 0, 0], ["Sn", "2c", 0.5, 0.5, 0], ["Sn", "4i", 0, 0, 0.1541], ["Sb", "4i", 0, 0, 0.3269]], "relaxed_in": "r²SCAN+rVV10", "starting_structure": "a calculated one from the Alexandria database"}, "values": {"unscreened_plasma_energy_of_free_electrons_eV": 7.69, "least_unscreened_plasma_energy_over_polarisations_eV": 7.33, "polarisation_of_plasmon_and_onset": "along a", "lowest_plasmon_eV": 13.65, "interband_onset_eV": null, "reflectance_percent": {"450 nm": 80, "550 nm": 80, "633 nm": 82, "650 nm": 82}, "permittivity_at_633_nm": {"ε1": -31, "ε2": 24}, "interband_ε2": {"0.5 eV": 111, "0.75 eV": 95, "1 eV": 84, "1.25 eV": 61, "1.5 eV": 44, "2 eV": 23, "3 eV": 9.8, "5 eV": 3.6}, "plasmonic_quality_−ε1/ε2_at_633_nm": 1.3, "colour_CIELAB": {"L*": 92, "a*": 0, "b*": 0, "C*": 0}, "sunlight_absorbed_by_an_opaque_piece_percent": 17, "daylight_through_a_10_nm_film_percent": 13, "width_of_hyperbolic_range_eV": 0.0, "absorption_of_a_small_sphere_in_water_um2_per_um3": {"400 to 700 nm": 6.8, "700 to 1350 nm": 1.5}, "mean_interband_ε2_from_800_to_2500_nm": 77}, "ground_state": {"method": "r²SCAN+rVV10", "program": "dft", "energy_above_hull_meV_per_atom": 129, "magnetic_order": "none"}, "notes_on_the_results": {"notes": ["The free electrons' plasma energy is 7.69 eV (8.2 along a, 7.5 along b and 7.3 along c). The plasmon is given for light polarised along a, where the crystal conducts best. With the transitions between bands, the lowest plasmon lies at 13.65 eV, where that polarisation's ε₁ rises through zero and ε₂, with the free electrons' part, is 0.54.", "For light polarised along a, the ε₂ of the transitions between bands is already over 1 at 0.3 eV, the lowest energy that is looked at, so no onset is given. A clear window, in which it stays under 1 just above the plasmon, is looked for only where the plasmon lies under 5 eV.", "At 633 nm, depending on the polarisation, it reflects 80% along a, 79% along b and 86% along c, a contrast of 7 points.", "The absorption of a small sphere of it in water has no strong, clear peak between 0.5 and 5 eV, but rises to 110 μm² per μm³ by 5 eV. The sphere's plasmon needs ε₁ near −3.5 and a small ε₂."]}, "run_times": {"this_property": ["r²SCAN+rVV10 single point with independent-particle optics (6 atoms, 400 k-points, 91 bands, k·p interpolation between the k-points): 2.2 min on 4 vCPUs (Intel Xeon)."]}}